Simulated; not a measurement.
{"formula": "WMn3Pd12", "space_group": "P4/mmm", "property": "plasma frequency and Fermi velocity", "method": {"name": "r²SCAN", "program": "The DFT code and BoltzTraP2 26.3.1", "known_error": "In our tests on 28 metals, its plasma frequencies missed the measured ones by 13% in the median and were mostly too high, most of all in the magnets Fe and FeSn, at 1.7 and 2.6 times the measured."}, "notes": ["BoltzTraP2 interpolated the bands from 225 irreducible k-points. The sums over the Fermi surface are at 300 K, without spin–orbit coupling. The plasma frequency is Drude's, unscreened. All electrons are taken to have one mean free path λ, which isn't calculated. Correlations that make electrons heavier are left out.", "These are the figures of the magnetic order that is given, and can change much with that order.", "The remaining notes are on the crystal's structure and ground state.", "r²SCAN can give a metal moments that are too large, or that the real one lacks, and can choose the wrong order."], "caution": "The crystal's structure or ground state is in some doubt; see the notes after the results.", "structure": {"cell": {"a": 3.899, "c": 15.645}, "sites": [["W", "1a", 0, 0, 0], ["Mn", "1b", 0, 0, 0.5], ["Mn", "2g", 0, 0, 0.2542], ["Pd", "1c", 0.5, 0.5, 0], ["Pd", "1d", 0.5, 0.5, 0.5], ["Pd", "2h", 0.5, 0.5, 0.2479], ["Pd", "4i", 0, 0.5, 0.1204], ["Pd", "4i", 0, 0.5, 0.3751]], "relaxed_in": "r²SCAN", "starting_structure": "a calculated one from the Alexandria database"}, "values": {"plasma_frequency_eV": 2.93, "rms_fermi_velocity_1e5_m_per_s": 3.07, "resistivity_times_mean_free_path_1e-16_ohm_m2": 20.5, "lowest_plasma_frequency_eV": 2.37, "highest_plasma_frequency_eV": 3.17, "resistivity_times_mean_free_path_along_best_axis_1e-16_ohm_m2": 18.3, "resistivity_times_mean_free_path_along_worst_axis_1e-16_ohm_m2": 26.9, "spin_polarisation_of_current_percent": -13}, "ground_state": {"method": "r²SCAN", "program": "dft", "energy_above_hull_meV_per_atom": 13, "magnetic_order": "ferromagnetic", "kind_of_order_is_decided_in_this_method": false}, "notes_on_the_results": {"notes": ["The plasma frequency is 3.17 eV in the ab plane and 2.37 along c, with a root mean square of 2.93.", "The resistivity times λ is 18.3 × 10⁻¹⁶ Ω m² in the ab plane and 26.9 along c, with a harmonic mean of 20.5.", "The mean plasma frequency is 1.93 eV for the majority spin and 2.20 eV for the minority spin, which add in squares. In these sums the two spins have 0.18 and 0.34 states per eV and atom, with root-mean-square velocities of 3.42 and 2.86 × 10⁵ m/s. With one relaxation time, the current's spin polarisation is 13%, in favour of the minority spin.", "The remaining notes are on the crystal's structure and ground state.", "The magnetic order is undecided, since the lowest states are too close to rank with confidence."]}, "run_times": {"this_property": ["r²SCAN single point with band energies, 7 runs (16 atoms, 1,152 k-points, spin-polarised): from 36 s (bands at 44 k-points) to 1.7 min (bands at 98 k-points) on 16 vCPUs, summing to 7.1 min.", "BoltzTraP2, band interpolation and Boltzmann transport, 3 runs (16 atoms): from 9 s (25 bands, 44 irreducible k-points) to 14 s (25 bands, 225 irreducible k-points) on 4 vCPUs (AMD EPYC), summing to 34 s.", "Together these used 1.9 vCPU-hours."]}}